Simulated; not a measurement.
{"formula": "CrTiSbO6", "space_group": "P4_2nm", "property": "band gap and magnetic moments under pressure", "method": {"name": "r²SCAN+U (U = 1 eV on Cr and 1.4 eV on Ti), from cells of slightly less and more volume with the shape and atoms relaxed, at 0 K", "program": "dft", "known_error": "In our tests of r²SCAN on nine mostly stiff crystals without moments, the gap's dE/d ln V was on average 1.0 eV from the measured one and its dE/dP 7 meV per GPa, though a soft crystal's error per GPa can be many times that, and those tests say nothing of a magnet's slopes."}, "notes": ["The slopes leave out spin–orbit coupling, which can change them.", "The remaining notes are on the crystal's structure and ground state.", "In our tests on oxides, the gap in r²SCAN with a U missed measured ones by 0.5 eV on average, and was about as often too wide as too narrow.", "r²SCAN+U can choose the wrong magnetic order, or give one to a crystal that really has none."], "structure": {"cell": {"a": 4.607, "c": 9.083}, "sites": [["Cr", "2a", 0, 0, 0], ["Ti", "2a", 0, 0, 0.3299], ["Sb", "2a", 0, 0, 0.6663], ["O", "4c", 0.1941, 0.1941, 0.4986], ["O", "4c", 0.1945, 0.1945, 0.1693], ["O", "4c", 0.1961, 0.1961, 0.8324]], "relaxed_in": "r²SCAN+U (U = 1 eV on Cr and 1.4 eV on Ti)", "starting_structure": "a calculated one from the Materials Project"}, "values": {"gap_slope_with_pressure_meV_per_GPa": -5.8, "gap_slope_with_log_volume_eV": 1.29, "least_direct_gap_slope_with_log_volume_eV": 1.27, "log_moment_slope_with_log_volume": 0.19, "hydrostatic_bulk_modulus_GPa": 221}, "ground_state": {"method": "r²SCAN+U", "program": "dft", "energy_above_hull_meV_per_atom": 2, "band_gap_eV": 2.13, "band_gap_with_spin_orbit_eV": 2.13, "magnetic_order": "antiferromagnetic"}, "notes_on_the_results": {"notes": ["With 2% less and more volume (steps of 0.02 in ln V), and the shape and atoms relaxed, in the same magnetic order, the pressure changes by +4.64 and −4.19 GPa, which is a bulk modulus of 221 GPa. Each 1% of volume changes a by 0.40% and c by 0.21%.", "The r²SCAN+U gap changes by −27 meV when squeezed and by +24 meV when stretched, so dE/d ln V is 1.29 eV and dE/dP is −5.8 meV per GPa.", "The gap stays direct, so the least direct gap has nearly the same slope.", "The integral of the spin density's size, which is 0.35 μB per atom, changes by −0.37% when squeezed and by +0.39% when stretched, so d ln m/d ln V is 0.19."]}, "run_times": {"this_property": ["r²SCAN+U relaxation in a fixed cell, 5 runs (36 atoms, 100 k-points, spin-polarised): from 62 s (2 steps) to 2.1 min (5 steps) on 16 vCPUs (AMD EPYC), summing to 8.1 min.", "r²SCAN+U single point with band energies, 3 runs (36 atoms, 100 k-points, spin-polarised): from 62 s to 82 s (both of those: bands at 31 k-points) on 16 vCPUs (AMD EPYC), summing to 3.5 min.", "Together these used 3.1 vCPU-hours."]}}